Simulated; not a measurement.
{"formula": "TiPt2Zn", "space_group": "Pmmn", "property": "orbital make-up of the electronic states", "method": {"name": "r²SCAN, with Löwdin's projections of the states", "program": "our DFT code", "known_error": "In our tests on 61 crystals, our DFT code and VASP agreed within 0.05 eV on a centre and 1 point on a share nine times in ten, but another choice of orbitals often changes a share by 10 to 60% of itself, and typically moves a centre by 0.1 eV, or by 0.3 for an early metal's d and 0.7 for a metal's p."}, "notes": ["Our DFT code projects the states on free atoms' orbitals, made orthogonal by Löwdin's method, and our own script averages over energy, so counts and shares are approximate.", "A shell's centre is the mean energy of the middle 80% of its filled states, over all its element's atoms, and its marks are the means around their 10% and 90% points. Its count includes its share of the bonds, so a formally empty shell has one too.", "In our tests against measurement (in arXiv:1505.05245 and arXiv:2007.11150), r²SCAN put the d states of Zn and Cd 1.6 to 3.2 eV too high.", "Energies are from the Fermi level, and states are counted down to −12 eV, or −17 for Ti 3d and Zn 3d. A shell may have gaps between its marks, so its centre is a mean and needn't be a level. Weight in a distant band can pull a mark far out, and the centre too.", "Densities of states are of both spins, and are converged to about 5%, except beside narrow peaks and in dips. Those at the Fermi level are averaged over about 0.1 eV, so beside a steep edge they take in its tail.", "The rest of the states lies in shells that aren't named, such as most elements' outer s, or in no orbital, as between the atoms. Most metals' empty p shells aren't projected on, so their neighbours' counts and shares take in part of that weight.", "These states are calculated without spin–orbit coupling, which would split Pt 5d."], "structure": {"origin_choice": 2, "cell": {"a": 4.541, "b": 5.55, "c": 4.673}, "sites": [["Ti", "2a", 0.25, 0.25, 0.1719], ["Pt", "4e", 0.25, 0.5001, 0.6901], ["Zn", "2b", 0.25, 0.75, 0.1909]], "relaxed_in": "r²SCAN", "starting_structure": "a calculated one from the Alexandria database"}, "values": {"filled_shells": {"Ti 3d": {"electrons_per_atom": 2.9, "centre_eV": -2.73, "lower_mark_eV": -6.1, "upper_mark_eV": -0.4}, "Pt 5d": {"electrons_per_atom": 9.0, "centre_eV": -4.01, "lower_mark_eV": -6.2, "upper_mark_eV": -2.1}, "Zn 3d": {"electrons_per_atom": 10.0, "centre_eV": -7.72, "lower_mark_eV": -8.0, "upper_mark_eV": -6.7}}, "states_at_the_fermi_level_per_eV_per_atom": 0.35, "mean_states_per_eV_per_atom_in_ranges_from_the_fermi_level": {"−1.5 to 0 eV": 0.41, "−0.3 to 0 eV": 0.34, "0 to 0.3 eV": 0.38, "0 to 1.5 eV": 0.9}, "shares_at_the_fermi_level_percent": {"Ti 3d": 51, "Pt 5d": 24, "Zn 3d": 1, "the rest": 24}, "states_at_the_fermi_level_per_eV_per_atom_of_its_element": {"Ti 3d": 0.71, "Pt 5d": 0.17, "Zn 3d": 0.009}}, "ground_state": {"method": "r²SCAN", "program": "our DFT code", "energy_above_hull_meV_per_atom": 0, "magnetic_order": "none"}, "notes_on_the_results": {"notes": ["Within 1.5 eV of the Fermi level the density of states, per eV and atom and averaged over about 0.1 eV, is highest (1.65) at +1.40 eV. Within 1.5 eV of the Fermi level it is lowest (0.34) at −0.25 eV."]}, "run_times": {"this_property": ["Our DFT code, r²SCAN single point with density of states (8 atoms, 448 k-points, 2,520-point k-mesh for the density of states): 24 s on 16 vCPUs (AMD EPYC)."]}}